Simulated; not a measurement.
{"formula": "Ag5In2F12", "space_group": "C2/m", "property": "magnetic ground state among collinear orders", "method": {"name": "r²SCAN", "program": "dft", "known_error": "On insulators without a U in our tests, it told rightly whether a magnet has a net moment or is an antiferromagnet in 124 of 135, missed measured ordered moments by 0.4 μB on average, and gave an order to 9 of 22 that really have none. Its competing phases and elements may have used any of our builds. Put on one zero, their energies agreed within 0.13 meV per atom in nine of ten, but about one magnetic run in fifty ended in another state."}, "notes": ["The moments are spins alone, and a site's is that within a sphere whose radius is about 0.4 of its atom's shortest bond.", "A label such as Ag1 counts that element's sites, in the structure's order."], "caution": "Some of these results are doubtful; see the notes after them.", "values": {"magnetic_order": "ferromagnetic", "kind_of_order_is_decided_in_this_method": false, "net_moment_μB_per_formula_unit": 1.0, "magnetisation_T": 0.044, "site_moments_μB": {"Ag1": 0.53, "F3": 0.1}, "list_of_orders": [{"order": "spins opposed in none of the Ag1–Ag1 pairs at 6.51 Å and all at 7.26 Å", "energy_meV_per_magnetic_atom": -0.1}, {"order": "spins opposed in all of the Ag1–Ag1 pairs at 6.51 Å and none at 7.26 Å", "energy_meV_per_magnetic_atom": -0.1}, {"order": "spins opposed in none of the Ag1–Ag1 pairs at 6.51 Å and half at 7.26 Å", "energy_meV_per_magnetic_atom": 0.0}, {"order": "parallel spins", "energy_meV_per_magnetic_atom": 0}]}, "structure": {"cell": {"a": 12.411, "b": 7.518, "c": 6.513, "beta": 119.65}, "sites": [["Ag", "2a", 0, 0, 0], ["Ag", "4i", 0.2681, 0, 0.5256], ["Ag", "4i", 0.3004, 0, 0.973], ["In", "4h", 0, 0.25, 0.5], ["F", "4i", 0.0927, 0, 0.6935], ["F", "4i", 0.494, 0, 0.6878], ["F", "8j", 0.0798, 0.1879, 0.2745], ["F", "8j", 0.1885, 0.3039, 0.726]], "relaxed_in": "r²SCAN", "starting_structure": "a calculated one from the Alexandria database"}, "ground_state": {"method": "r²SCAN", "program": "dft", "energy_above_hull_meV_per_atom": 57}, "notes_on_the_results": {"notes": ["By their coarse meshes of k-points, the list's energies can be several meV off.", "The lowest orders that were compared lie within 1 meV per magnetic atom of each other, so in this method the crystal would order only below about 10 K, if at all, unless other pairs of spins couple more strongly.", "The magnetic order is undecided, since the lowest states are too close to rank with confidence. One of them has opposed spins and no net moment, and the values are for another.", "No state is clearly lower than this one, of those found from seven collinear starts. The list's distances and energies, per magnetic atom, are from rougher runs with fewer k-points, on the structure relaxed from parallel spins. With the full k-points, and relaxed only where that promised a gain, the best other state lies 0.1 meV per magnetic atom lower. That is so slight that parallel spins are shown by convention. The list leaves out further states, from 0.0 up. The atoms that count as magnetic here are 1/5 of the Ag.", "Without a U, the gap in r²SCAN of a compound with moments on an open d shell can be several times too narrow."]}}